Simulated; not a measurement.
{"formula": "InAs", "space_group": "F-43m", "property": "point defect", "of": {"defect": "Y on In's site"}, "method": {"name": "DD-RSH-CAM supercell at one k-point, with the atoms relaxed from where r²SCAN+rVV10 left them after a search in PBEsol, and corrected for its size, with r²SCAN+rVV10's changes of energy in a larger supercell of 128 atoms", "program": "VASP 6.6.1, with our DFT code for the band gap and the permittivities, and pydefect 0.10.1 for the correction", "known_error": "This sort of defect wasn't checked systematically, but donors' levels deeper than 0.1 eV were 0.4 eV from measured ones on average, and anion vacancies' 0.2 eV; those tests had no larger supercell and no relaxation in the hybrid. This method failed a later check on impurities in Ge, which was that check's only host with a gap under 1 eV. It missed 3 of 7 measured levels, and we allowed at most a fifth. With each missed one put at a band edge, it was off by 30% of the gap on average, and a guess of mid-gap by 38%. That leaves out 23 more, which it hadn't settled or hadn't been run for."}, "notes": ["Those differ slightly, which adds to the error of any difference between the runs, and can by itself fail a check.", "Charges from +2 to −2 were calculated, in a supercell of 54 atoms whose images lie 12.9 Å apart. There, at one mean-value k-point, away from Γ, VASP relaxed 16 defect structures with PBEsol, and then, with r²SCAN+rVV10, the best at each charge that the defect held. A relaxation stops, often at its first step in the second functional, once it is predicted to gain under 4 meV more in the first or 8 meV in the second, and that gain is counted. One that runs out of steps may have up to 50 meV left. The size correction (after Kumagai and Oba) uses a static permittivity of 14.9, from our DFT code's perturbation theory with r²SCAN. That functional gives this crystal a direct gap of only 0.15 eV, so the permittivity is a rough one, from a coarse k-mesh that avoids the points of high symmetry.", "An electron that might trap itself beside it wasn't sought. Only the nearest neighbours are listed, so longer bonds may be left out."], "caution": "Some of these results are doubtful; see the notes after them.", "values": {"host_band_gap_eV": 0.47, "stable_charges": [0], "transition_levels": []}, "structure": {"cell": {"a": 6.082}, "sites": [["In", "4a", 0, 0, 0], ["As", "4c", 0.25, 0.25, 0.25]], "relaxed_in": "r²SCAN+rVV10", "starting_structure": "a measured one from the Crystallography Open Database"}, "ground_state": {"method": "r²SCAN+rVV10", "program": "our DFT code", "energy_above_hull_meV_per_atom": 0, "magnetic_order": "none"}, "notes_on_the_results": {"notes": ["VASP then relaxed the perfect cell and two of the defect's structures in DD-RSH-CAM, on the same lattice but without dispersion forces. The perfect cell's atoms hardly moved. The valence-band top is the perfect cell's highest level, moved by r²SCAN's step from its k-point to the true top, and the gap of 0.5 eV is DD-RSH-CAM's by our DFT code. DD-RSH-CAM's share of exact exchange falls from 100% at short range to 7% at long range, which is the inverse of the crystal's electronic permittivity, and is half way between at 0.4 Å.", "With r²SCAN+rVV10, VASP also relaxed the states that are stable or nearly so in a larger supercell, of 128 atoms whose images lie 17.2 Å apart, and corrected them likewise. That changed their energies by 0.00 eV at 0. DD-RSH-CAM wasn't run in that cell, and its energies at those charges are given the same changes.", "The defect is neutral at every Fermi level, with no level found in the gap. No positive state was found to be stable in the gap. No negative state was found to be stable in the gap.", "Counting from the valence-band top, the study from r²SCAN+rVV10's energies, in HSE06's gap of 0.4 eV, has no level in the gap.", "At a charge of 0, it has 4 As at 2.72 Å, where In had 4 As at 2.63 Å.", "The defect's own relaxation in DD-RSH-CAM gained 0.05 eV at +2 and 0.01 eV at 0.", "The functionals r²SCAN+rVV10, HSE06 and DD-RSH-CAM agree that this defect stays neutral, with no donor or acceptor level. These results aren't independent: each hybrid starts from r²SCAN+rVV10's structures and spins and tries no other charge, and r²SCAN+rVV10 takes HSE06's band edges.", "Across a series of dopants on In's site in this crystal, r²SCAN+rVV10 and HSE06 only partly agree on the trend of the levels that both give as values. Among 14 dopants, 27 pairs of those levels have the same charges and lie at least 5% of the gap apart in some functional, and both put 20 of these pairs in the same order. That leaves out any level that one of them doesn't settle, on which they may agree less. On whether a dopant can turn positive, negative, both or neither anywhere in the gap, they agree for 20 of the 21 whose stable charges both give. DD-RSH-CAM has too few of those levels to be compared.", "The remaining notes are on the crystal's structure and ground state.", "In r²SCAN+rVV10, a gap as narrow as this crystal's is often half the real one, or less."]}, "run_times": {"this_property": ["Our DFT code, r²SCAN DFPT permittivity and Born charges with their ground state (2 atoms, 9×9×9 k-mesh, 14×14×14 k-mesh for the density and further k-points of its own for the field's response): 18 s on 4 vCPUs (Intel Xeon).", "Our DFT code, RPA@r²SCAN dielectric matrix at one q-point with its ground state (2 atoms, 2×2×2 k-mesh, 505 empty bands, 150 eV screening cutoff): 3 s on 4 vCPUs (Intel Xeon).", "Our DFT code, DD-RSH-CAM single point (2 atoms, 7×7×7 k-mesh): 9 s on 16 vCPUs (Intel Xeon).", "Our DFT code, DD-RSH-CAM's screened stand-in single point with band energies, 2 runs (2 atoms, 7×7×7 k-mesh): 13 s (bands at 1 k-point) and 17 s (bands at 2 k-points) on 16 vCPUs (Intel Xeon).", "Our DFT code, r²SCAN single point, 2 runs (2 atoms): 2 s (6×6×6 k-mesh) and 6 s (9×9×9 k-mesh) on 4 vCPUs (AMD EPYC 9R45).", "Our DFT code, r²SCAN single point with band energies, 4 runs (2 atoms, 7×7×7 k-mesh): from 3 s (bands at 2 k-points) to 5 s (bands at 4 k-points) on 4 vCPUs, summing to 16 s.", "Our DFT code, HSE06 single point with band energies, 2 runs (2 atoms, 7×7×7 k-mesh): 5 s (bands at 1 k-point) and 17 s (bands at 2 k-points) on 16 vCPUs (AMD EPYC).", "Our DFT code, r²SCAN DFPT permittivity and Born charges with their ground state (2 atoms, 5×5×5 k-mesh): 16 s on 4 vCPUs (Intel Xeon Platinum 8488C).", "Our DFT code, r²SCAN DFPT Γ-point phonons with their ground state (2 atoms, 5×5×5 k-mesh): 31 s on 4 vCPUs (Intel Xeon Platinum 8259CL).", "pydefect, finite-size charge corrections, 14 runs: 1 to 3 s each on 4 vCPUs (AMD EPYC), summing to 29 s.", "Its runs, timed or not, include those on the perfect crystal, and the semilocal search for the defect's structures."]}}